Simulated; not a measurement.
{"formula": "Na2S2", "space_group": "P6_3/mmc", "property": "refractive index and optical absorption", "method": {"name": "r²SCAN by independent particles, moved to HSE06's gap, without excitons, local fields, phonons or spin–orbit coupling", "program": "dft", "known_error": "In our tests on 54 crystals with direct gaps over 1.2 eV, it missed the refractive index measured below the gap by 3% on average, while Abbe numbers were about a quarter too high, and absorption near the edge was often only half the measured."}, "notes": ["Local fields, which are strong in a molecule or a molecular ion, would lower the index most along its bonds, and can halve the birefringence.", "The onsets share the error of HSE06's gap. In our tests on 150 semiconductors to which it gave 1 to 4 eV, HSE06 missed the measured gap by 0.3 eV on average, and was up to about 1 eV too narrow in ionic ones.", "The remaining notes are on the crystal's structure and ground state.", "The gap in r²SCAN is typically 20 to 30% too narrow, by our tests."], "structure": {"cell": {"a": 4.457, "c": 10.214}, "sites": [["Na", "2a", 0, 0, 0], ["Na", "2c", "1/3", "2/3", 0.25], ["S", "4f", "1/3", "2/3", 0.6443]], "relaxed_in": "r²SCAN", "starting_structure": "a calculated one from the Materials Project"}, "values": {"refractive_index_at_long_wavelengths": 1.95, "electronic_permittivity": 3.81, "refractive_index_at_589_nm": 2.07, "refractive_index_at_589_nm_by_polarisation": {"across c": 1.9, "along c": 2.36}, "birefringence_at_long_wavelengths": 0.414, "birefringence_at_589_nm": 0.459, "abbe_number": null, "onset_of_direct_absorption_at_1_per_μm_eV": 2.36, "onset_above_band_gap_eV": 0.03, "onset_of_direct_absorption_at_10_per_μm_eV": 3.82, "direct_absorption_at_589_nm_per_μm": 0, "efficiency_of_an_ideal_solar_cell_0.5_μm_thick_by_direct_absorption_percent": 14.4}, "ground_state": {"method": "r²SCAN", "program": "dft", "energy_above_hull_meV_per_atom": 0, "magnetic_order": "none"}, "notes_on_the_results": {"notes": ["Every transition is moved up by 0.73 eV, which makes the least direct gap 2.34 eV, as in HSE06. That is also its band gap.", "The transition across r²SCAN's least direct gap, at Γ, is weak: its Kane energy 2|p|²/m is 0.97 eV, as a mean over polarisations (1.5 across c and 0.00 along c). That is summed over the 2 transitions within about 0.03 eV of the lowest. The first transition at that point whose mean Kane energy is 1 eV or more lies 2.27 eV higher.", "Some polarisation reaches 1 per μm at 2.34 eV, and at 2.84 eV all of them do, a spread of 0.50 eV. By axis, it is first reached at 2.34 eV across c and 2.84 eV along c.", "Up to 9 eV, the mean ε₂, smoothed, has peaks of 3.9 at 4.4 eV and 7.7 at 8.4 eV.", "The mean index rises by 0.0950 from 656 to 486 nm, for an Abbe number of 11.2, which doesn't count, since the crystal absorbs at or near those wavelengths.", "Sunlight (AM1.5G) offers 8.4 mA/cm² above the band gap of 2.34 eV, of which a film 500 nm thick on a mirror, with no reflection at its front, absorbs 7.7. With only the radiative loss of a perfect absorber with that gap, a film's efficiency would be 14.4%."]}, "run_times": {"this_property": ["HSE06 single point with band energies (8 atoms, 75 k-points, bands at 3 k-points): 12 s on 16 vCPUs (AMD EPYC).", "r²SCAN single point with independent-particle optics, 2 runs (8 atoms, 147 k-points): 5 s (1 k-point for the optics, 14 empty bands) and 80 s (34 empty bands) on 4 vCPUs (AMD EPYC).", "Together these used 8.9 vCPU-minutes."]}}